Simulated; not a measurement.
{"formula": "Bi6Cu3S10I", "space_group": "Pnma", "property": "relaxed structure and ground state", "method": {"name": "rev-vdW-DF2", "program": "VASP 6.6.1", "in_general": "The crystal is relaxed with density functional theory in VASP, a plane-wave PAW code, using rev-vdW-DF2, a nonlocal van der Waals functional, with spin. DFT starts from a learned potential's guess (PET-MAD or PET-OMat) where that lies near the starting structure, and from the starting structure too where the guess goes far. A few collinear magnetic orders are tried wherever a moment survives, and the relaxation keeps the starting symmetry unless such an order lowers it. All this is at 0 K, for perfectly ordered crystals, without zero-point energy, spin–orbit coupling or a Hubbard U. VASP gives the energies, forces and stresses, and our own optimiser moves the atoms and the cell, with the stress corrected for the finite cutoff.", "caveats": ["Spin–orbit coupling, which is left out, may narrow or close this gap. In our tests on 266 insulators with bismuth, pooled over methods from PBE and r²SCAN to hybrids and G₀W₀, it took 0.45 eV off the gap in the median, and up to 1.7."]}, "values": {"volume_Å3_per_atom": 23.91, "density_g_per_cm3": 6.57, "formation_energy_eV_per_atom": -0.37, "band_gap_eV": 0.57, "least_direct_gap_eV": 0.57, "magnetic_order": "none"}, "structure": {"cell": {"a": 17.495, "b": 4, "c": 27.335}, "sites": [["Bi", "4c", 0.0095, 0.25, 0.1468], ["Bi", "4c", 0.1353, 0.25, 0.7409], ["Bi", "4c", 0.2462, 0.25, 0.347], ["Bi", "4c", 0.3383, 0.25, 0.0741], ["Bi", "4c", 0.3994, 0.25, 0.5063], ["Bi", "4c", 0.4537, 0.25, 0.9365], ["Cu", "4c", 0.0579, 0.25, 0.3101], ["Cu", "4c", 0.3158, 0.25, 0.6152], ["Cu", "4c", 0.3453, 0.25, 0.7521], ["S", "4c", 0.0305, 0.25, 0.9458], ["S", "4c", 0.0837, 0.25, 0.5123], ["S", "4c", 0.1359, 0.25, 0.0777], ["S", "4c", 0.1423, 0.25, 0.8385], ["S", "4c", 0.1929, 0.25, 0.6365], ["S", "4c", 0.2391, 0.25, 0.2502], ["S", "4c", 0.376, 0.25, 0.8335], ["S", "4c", 0.4011, 0.25, 0.6786], ["S", "4c", 0.4723, 0.25, 0.2519], ["S", "4c", 0.4779, 0.25, 0.1167], ["I", "4c", 0.251, 0.25, 0.9552]], "relaxed_in": "rev-vdW-DF2", "starting_structure": "a measured one from the Crystallography Open Database", "before_relaxation": {"space_group": "Pnma", "cell": {"a": 17.476, "b": 4.008, "c": 27.391}, "sites": [["Bi", "4c", 0.0088, 0.25, 0.1457], ["Bi", "4c", 0.136, 0.25, 0.7421], ["Bi", "4c", 0.2433, 0.25, 0.345], ["Bi", "4c", 0.336, 0.25, 0.0738], ["Bi", "4c", 0.3998, 0.25, 0.5067], ["Bi", "4c", 0.4566, 0.25, 0.9375], ["Cu", "4c", 0.0509, 0.25, 0.3115], ["Cu", "4c", 0.3174, 0.25, 0.6191], ["Cu", "4c", 0.3503, 0.25, 0.7523], ["S", "4c", 0.0297, 0.25, 0.9464], ["S", "4c", 0.0836, 0.25, 0.5116], ["S", "4c", 0.1372, 0.25, 0.0764], ["S", "4c", 0.1425, 0.25, 0.8371], ["S", "4c", 0.1929, 0.25, 0.635], ["S", "4c", 0.24, 0.25, 0.2498], ["S", "4c", 0.3757, 0.25, 0.834], ["S", "4c", 0.4068, 0.25, 0.679], ["S", "4c", 0.4705, 0.25, 0.2522], ["S", "4c", 0.4746, 0.25, 0.1147], ["I", "4c", 0.2506, 0.25, 0.9546]]}}, "measured": ["Measured at an unlisted temperature: a = 17.476 Å, b = 4.008 Å and c = 27.391 Å (Liang et al., Journal of Solid State Chemistry, 2015; COD 1561613). The relaxed volume is 0.3% smaller. In the measured cell, the relaxed fractional coordinates put every atom within 0.13 Å of its measured place."], "notes_on_the_results": {"notes": ["Relaxed Bi₆Cu₃S₁₀I: space group Pnma, 80 atoms in the primitive cell, 23.91 Å³ per atom, 6.57 g/cm³", "Neighbours: Bi1 has 8 S (4 at 2.68 to 2.91 and 4 at 3.30 to 3.35 Å). Bi2 has 6 S at 2.67 to 3.03 Å [BiS₆ octahedron, uneven bonds, angles 81 to 109°]. Bi3 and Bi5 have 5 S at 2.64 to 2.95 Å, 1 Cu at 3.32 to 3.45 Å and 2 I at 3.57 to 3.59 Å. Bi4 has 5 S (2 at 2.68, 1 at 2.71 and 2 at 2.95 Å), 2 Cu at 3.54 Å and 1 I at 3.59 Å [1 more S at 3.54 Å]. Bi6 has 6 S at 2.67 to 3.13 Å and 1 I at 3.58 Å. Cu1 and Cu3 have 4 S at 2.23 to 2.49 Å [CuS₄, with angles of 93 to 141°]. Cu2 has 4 S (1 at 2.23, 1 at 2.29 and 2 at 2.40 Å) and 1 Bi at 3.32 Å [CuS₄, with angles of 95, 113, 116 and 117°]. S1 and S4 have 5 Bi (3 at 2.64 to 2.87 and 2 at 3.30 to 3.35 Å). S2 has 5 Bi (1 at 2.67 and 4 at 2.95 Å). S3 has 2 Cu at 2.40 Å (113° apart) and 3 Bi (2 at 2.86 and 1 at 2.91 Å). S5 has 1 Cu at 2.23 Å and 3 Bi (2 at 2.68 and 1 at 3.03 Å). S6 has 2 Cu at 2.49 Å and 3 Bi (1 at 2.65 and 2 at 2.98 Å). S7 has 3 Cu (1 at 2.29 and 2 at 2.40 Å) and 3 Bi (2 at 2.95 and 1 at 3.13 Å). S8 has 2 Cu at 2.23 and 2.29 Å (113° apart) and 2 Bi at 2.68 Å. S9 and S10 have 1 Cu at 2.26 to 2.44 Å and 3 Bi at 2.71 to 2.85 Å. I has 6 Bi (2 at 3.57, 1 at 3.58 and 3 at 3.59 Å). The shortest Cu–Cu distance is 3.06 Å.", "Formation energy: −0.370 eV per atom, from rhombohedral Bi (space group R-3m), fcc Cu (space group Fm-3m), orthorhombic S₈ (space group Fddd) and solid I₂ (space group Cmce).", "Magnetism: no moments survive from a start with parallel spins.", "Band gap (rev-vdW-DF2): 0.57 eV, direct, at Γ. Spin–orbit coupling, which is left out, may narrow or close this gap. In our tests on 266 insulators with bismuth, pooled over methods from PBE and r²SCAN to hybrids and G₀W₀, it took 0.45 eV off the gap in the median, and up to 1.7."]}, "run_times": {"this_calculation": ["The learned potential PET-MAD, first guess at the structure, which DFT may not use (80 atoms): 14 s on 4 vCPUs (AMD EPYC).", "VASP, rev-vdW-DF2 single point, 2 runs (80 atoms): 31 min (5 k-points, spin-polarised, light settings) and 62 min (32 k-points) on 32 vCPUs (AMD EPYC).", "The learned potential PET-OMat, finite-difference Hessian to precondition DFT's relaxation, 2 runs (80 atoms): 20 to 28 s each on 4 vCPUs.", "VASP, rev-vdW-DF2 relaxation, 2 runs (80 atoms): 92 min (12 k-points, 3 steps) and 3.7 h (8 k-points, 8 steps) on 32 vCPUs (AMD EPYC).", "VASP, rev-vdW-DF2 single point with band energies (80 atoms, 12 k-points, bands at 40 k-points): 3.2 h on 32 vCPUs (AMD EPYC).", "Together these used 318 vCPU-hours."]}}